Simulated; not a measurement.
{"formula": "Zr3Zn3N", "space_group": "Fd-3m", "property": "phonon spectrum", "method": {"name": "harmonic phonons by finite displacements in r²SCAN", "program": "The DFT code for the forces and phonopy 4.13 for the interpolation, with our own scripts for the force constants and sums", "known_error": "In our tests on crystals that r²SCAN makes metals without moments, the entropy at 298 K was typically 2% from the measured one and at worst 13% too low (13 crystals), the highest optical frequency at Γ, without any longitudinal shift, typically 4% and at worst 14% (14), and the zone's boundary wasn't tested."}, "notes": ["The force constants are from frozen waves at 3 distinct wavevectors, on a superlattice that is at least 17 Å across.", "The electrons are smeared by 0.15 eV, which weakens any anomaly that comes from the Fermi surface.", "The sums over the modes are given whether or not the crystal survives to each temperature, and leave out anharmonicity, thermal expansion and the electrons' part.", "The k-points can move a metal's low modes far: in our tests a denser mesh raised one by half in one metal, and made a large imaginary one real in another.", "An instability that the Fermi surface causes between the calculated wavevectors could be missed, as could a weak one to a uniform strain.", "The Debye temperature is that of a Debye spectrum with the same mean frequency, and can lie far from the usual one, which rests on the sound waves.", "The dispersion's lines are in the reciprocal axes of the conventional cell, and run from Γ up to the wave that doubles the primitive cell. A point with * is interpolated, which is least sure for the lowest branches, and can make a real mode imaginary."], "values": {"has_imaginary_modes": false, "highest_frequency_cm-1": 536, "optical_frequencies_at_gamma_cm-1": [104, 104, 107, 107, 107, 108, 108, 120, 120, 120, 121, 121, 128, 128, 128, 130, 130, 130, 134, 134, 134, 142, 142, 142, 145, 145, 145, 146, 146, 146, 152, 152, 152, 156, 160, 160, 173, 173, 173, 173, 173, 173, 175, 175, 175, 178, 178, 178, 190, 192, 192, 194, 194, 194, 195, 201, 201, 201, 202, 204, 204, 204, 220, 221, 221, 221, 244, 244, 244, 453, 453, 453, 474, 474, 474, 491, 491, 491, 503, 503, 536], "frequencies_at_zone_boundary_cm-1": {"L": [74, 74, 77, 77, 99, 99, 107, 107, 107, 109, 109, 114, 119, 120, 120, 121, 121, 122, 122, 124, 131, 131, 136, 136, 142, 145, 145, 146, 149, 150, 150, 154, 154, 155, 156, 156, 158, 158, 160, 162, 166, 169, 169, 170, 170, 170, 171, 171, 184, 184, 184, 184, 186, 188, 191, 192, 195, 195, 198, 198, 202, 202, 204, 204, 206, 221, 221, 221, 224, 239, 247, 247, 444, 470, 470, 478, 478, 480, 480, 482, 491, 495, 495, 517], "X": [79, 79, 81, 81, 95, 95, 103, 103, 108, 108, 110, 110, 113, 113, 114, 114, 130, 130, 135, 135, 136, 136, 139, 139, 139, 139, 139, 139, 150, 150, 152, 152, 153, 153, 155, 155, 163, 163, 164, 164, 164, 164, 165, 165, 166, 166, 172, 172, 172, 172, 187, 187, 188, 188, 192, 192, 193, 193, 203, 203, 203, 203, 204, 204, 211, 211, 220, 220, 220, 220, 256, 256, 458, 458, 476, 476, 477, 477, 482, 482, 493, 493, 500, 500]}, "dispersion_cm-1": {"(ζ, 0, 0)": {"ζ = 0": [0, 0, 0, 104, 104, 107, 107, 107, 108, 108, 120, 120, 120, 121, 121, 128, 128, 128, 130, 130, 130, 134, 134, 134, 142, 142, 142, 145, 145, 145, 146, 146, 146, 152, 152, 152, 156, 160, 160, 173, 173, 173, 173, 173, 173, 175, 175, 175, 178, 178, 178, 190, 192, 192, 194, 194, 194, 195, 201, 201, 201, 202, 204, 204, 204, 220, 221, 221, 221, 244, 244, 244, 453, 453, 453, 474, 474, 474, 491, 491, 491, 503, 503, 536], "ζ = 1/2*": [45, 45, 76, 100, 100, 102, 105, 105, 107, 110, 111, 111, 112, 118, 118, 118, 119, 128, 131, 132, 134, 134, 135, 135, 141, 141, 145, 145, 145, 148, 150, 151, 154, 154, 155, 157, 157, 160, 165, 165, 165, 168, 168, 171, 173, 174, 175, 175, 175, 181, 184, 184, 188, 188, 191, 193, 194, 195, 197, 200, 202, 202, 203, 207, 207, 221, 221, 221, 222, 233, 250, 250, 455, 455, 460, 478, 478, 481, 485, 485, 492, 494, 499, 524], "ζ = 1": [79, 79, 81, 81, 95, 95, 103, 103, 108, 108, 110, 110, 113, 113, 114, 114, 130, 130, 135, 135, 136, 136, 139, 139, 139, 139, 139, 139, 150, 150, 152, 152, 153, 153, 155, 155, 163, 163, 164, 164, 164, 164, 165, 165, 166, 166, 172, 172, 172, 172, 187, 187, 188, 188, 192, 192, 193, 193, 203, 203, 203, 203, 204, 204, 211, 211, 220, 220, 220, 220, 256, 256, 458, 458, 476, 476, 477, 477, 482, 482, 493, 493, 500, 500]}, "(ζ, ζ, 0)": {"ζ = 0": [0, 0, 0, 104, 104, 107, 107, 107, 108, 108, 120, 120, 120, 121, 121, 128, 128, 128, 130, 130, 130, 134, 134, 134, 142, 142, 142, 145, 145, 145, 146, 146, 146, 152, 152, 152, 156, 160, 160, 173, 173, 173, 173, 173, 173, 175, 175, 175, 178, 178, 178, 190, 192, 192, 194, 194, 194, 195, 201, 201, 201, 202, 204, 204, 204, 220, 221, 221, 221, 244, 244, 244, 453, 453, 453, 474, 474, 474, 491, 491, 491, 503, 503, 536], "ζ = 1/2*": [61, 63, 93, 95, 96, 97, 102, 102, 107, 108, 109, 110, 112, 114, 117, 122, 122, 124, 125, 134, 135, 137, 137, 138, 143, 143, 144, 144, 149, 150, 152, 153, 154, 155, 155, 156, 156, 158, 160, 164, 164, 167, 167, 168, 169, 170, 173, 175, 176, 179, 184, 185, 189, 191, 191, 191, 193, 196, 197, 200, 200, 203, 204, 205, 207, 220, 220, 221, 222, 233, 248, 252, 450, 458, 471, 476, 480, 481, 485, 485, 491, 494, 494, 517], "ζ = 1": [79, 79, 81, 81, 95, 95, 103, 103, 108, 108, 110, 110, 113, 113, 114, 114, 130, 130, 135, 135, 136, 136, 139, 139, 139, 139, 139, 139, 150, 150, 152, 152, 153, 153, 155, 155, 163, 163, 164, 164, 164, 164, 165, 165, 166, 166, 172, 172, 172, 172, 187, 187, 188, 188, 192, 192, 193, 193, 203, 203, 203, 203, 204, 204, 211, 211, 220, 220, 220, 220, 256, 256, 458, 458, 476, 476, 477, 477, 482, 482, 493, 493, 500, 500]}, "(ζ, ζ, ζ)": {"ζ = 0": [0, 0, 0, 104, 104, 107, 107, 107, 108, 108, 120, 120, 120, 121, 121, 128, 128, 128, 130, 130, 130, 134, 134, 134, 142, 142, 142, 145, 145, 145, 146, 146, 146, 152, 152, 152, 156, 160, 160, 173, 173, 173, 173, 173, 173, 175, 175, 175, 178, 178, 178, 190, 192, 192, 194, 194, 194, 195, 201, 201, 201, 202, 204, 204, 204, 220, 221, 221, 221, 244, 244, 244, 453, 453, 453, 474, 474, 474, 491, 491, 491, 503, 503, 536], "ζ = 1/4*": [40, 40, 66, 99, 99, 103, 103, 107, 108, 108, 113, 113, 117, 117, 121, 122, 126, 126, 126, 130, 130, 135, 135, 136, 142, 143, 143, 146, 148, 148, 150, 151, 151, 153, 154, 154, 156, 162, 162, 167, 167, 167, 168, 172, 172, 173, 173, 177, 181, 182, 182, 188, 189, 189, 192, 193, 193, 194, 197, 200, 202, 202, 205, 205, 205, 221, 221, 221, 222, 242, 246, 246, 448, 459, 459, 477, 477, 480, 487, 487, 488, 499, 499, 527], "ζ = 1/2": [74, 74, 77, 77, 99, 99, 107, 107, 107, 109, 109, 114, 119, 120, 120, 121, 121, 122, 122, 124, 131, 131, 136, 136, 142, 145, 145, 146, 149, 150, 150, 154, 154, 155, 156, 156, 158, 158, 160, 162, 166, 169, 169, 170, 170, 170, 171, 171, 184, 184, 184, 184, 186, 188, 191, 192, 195, 195, 198, 198, 202, 202, 204, 204, 206, 221, 221, 221, 224, 239, 247, 247, 444, 470, 470, 478, 478, 480, 480, 482, 491, 495, 495, 517]}}, "density_of_states": {"bin_width_cm-1": 40, "percent_of_modes": [0, 2, 16, 26, 26, 12, 2, 0, 0, 0, 0, 6, 8, 0]}, "mean_frequency_cm-1": 204, "mean_frequency_by_element_cm-1": {"Zr": 167, "Zn": 154, "N": 467}, "debye_temperature_of_the_mean_frequency_K": 391, "widest_gap_cm-1": 188, "branch_groups": [{"branches": 72, "range_cm-1": [0, 256], "kinetic_energy_percent": {"Zn": 50, "Zr": 49}}, {"branches": 12, "range_cm-1": [444, 536], "kinetic_energy_percent": {"N": 95}}], "zero_point_energy_meV_per_atom": 37.9, "vibrational_free_energy_meV_per_atom": {"50 K": 38, "100 K": 35, "200 K": 19, "298 K": -7, "600 K": -129, "1000 K": -350}, "vibrational_entropy_J_per_K_mol_atoms": {"50 K": 2.1, "100 K": 9.0, "200 K": 21.3, "298 K": 29.9, "600 K": 46.4, "1000 K": 59.0}, "isochoric_heat_capacity_J_per_K_mol_atoms": {"50 K": 5.6, "100 K": 14.3, "200 K": 20.5, "298 K": 22.6, "600 K": 24.3, "1000 K": 24.7}, "isochoric_specific_heat_at_298_K_J_per_g_K": 0.327, "mean_on_site_force_constant_N_per_m": {"Zr": 168, "Zn": 97, "N": 184}, "rms_displacement_along_one_axis_at_298_K_Å": {"Zr": 0.066, "Zn": 0.079, "N": 0.069}, "rms_displacement_along_one_axis_at_0_K_Å": {"Zr": 0.035, "Zn": 0.043, "N": 0.053}}, "structure": {"origin_choice": 2, "cell": {"a": 12.081}, "sites": [["Zr", "48f", 0.4377, 0.125, 0.125], ["Zn", "16c", 0, 0, 0], ["Zn", "32e", 0.2051, 0.2051, 0.2051], ["N", "16d", 0.5, 0.5, 0.5]], "relaxed_in": "r²SCAN", "starting_structure": "a calculated one from the Materials Project"}, "ground_state": {"method": "r²SCAN", "program": "dft", "energy_above_hull_meV_per_atom": 0, "magnetic_order": "none"}, "notes_on_the_results": {"notes": ["The zone's boundary is listed only where a wave doubles the cell. The softest mode there has 60% of its kinetic energy on Zn and 39% on Zr, and moves the atoms mostly across the wavevector. Zn moves furthest."]}, "run_times": {"this_property": ["r²SCAN single point, 26 runs: from 21 s (28 atoms, 6×6×6 k-mesh) to 4.7 min (56 atoms, 108 k-points) on 16 vCPUs (AMD EPYC), summing to 78 min.", "phonopy, phonon spectrum and thermal properties from given force constants (28 atoms): 2 s on 4 vCPUs (Intel Xeon).", "phonopy, phonon density of states from given force constants (28 atoms): 1 s on 4 vCPUs (Intel Xeon).", "phonopy, phonon dispersion from given force constants (28 atoms): 2 s on 4 vCPUs (Intel Xeon).", "Together these used 21 vCPU-hours."]}}